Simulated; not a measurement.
{"formula": "Gd(NO3)3", "space_group": "P2_1/c", "property": "band gap and magnetic moments under pressure", "method": {"name": "r²SCAN+rVV10, from cells of slightly less and more volume with the shape and atoms relaxed, at 0 K", "program": "dft", "known_error": "In our tests of r²SCAN on nine mostly stiff crystals without moments, the gap's dE/d ln V was on average 1.0 eV from the measured one and its dE/dP 7 meV per GPa, though a soft crystal's error per GPa can be many times that, and those tests say nothing of a magnet's slopes."}, "notes": ["Its molecules, chains or layers are only weakly bound to one another, so the modulus, and any slope per GPa, is rough.", "The remaining notes are on the crystal's structure and ground state.", "The gap in r²SCAN+rVV10 is typically 20 to 30% too narrow, by our tests.", "r²SCAN+rVV10 can choose the wrong magnetic order, or give one to a crystal that really has none."], "caution": "Some of these results are doubtful; see the notes after them.", "structure": {"cell": {"a": 10.909, "b": 6.173, "c": 9.68, "beta": 93.24}, "sites": [["Gd", "4e", 0.2385, 0.1763, 0.2107], ["N", "4e", 0.006, 0.1132, 0.6698], ["N", "4e", 0.2908, 0.7265, 0.1941], ["N", "4e", 0.3853, 0.2139, 0.9687], ["O", "4e", 0.0458, 0.236, 0.5796], ["O", "4e", 0.0758, 0.0716, 0.7749], ["O", "4e", 0.0988, 0.5367, 0.8442], ["O", "4e", 0.2231, 0.6827, 0.6019], ["O", "4e", 0.2666, 0.2272, 0.9564], ["O", "4e", 0.3159, 0.5309, 0.1862], ["O", "4e", 0.3341, 0.6621, 0.793], ["O", "4e", 0.4311, 0.1544, 0.0824], ["O", "4e", 0.4435, 0.238, 0.3686]], "relaxed_in": "r²SCAN+rVV10", "starting_structure": "a calculated one from the Materials Project"}, "values": {"gap_slope_with_pressure_meV_per_GPa": -10.0, "gap_slope_with_log_volume_eV": 0.24, "least_direct_gap_slope_with_log_volume_eV": 0.14, "log_moment_slope_with_log_volume": 0.0, "hydrostatic_bulk_modulus_GPa": 24.5}, "ground_state": {"method": "r²SCAN+rVV10", "program": "dft", "energy_above_hull_meV_per_atom": 0, "band_gap_eV": 3.85, "magnetic_order": "antiferromagnetic", "kind_of_order_is_decided_in_this_method": false}, "notes_on_the_results": {"notes": ["With 2% less and more volume (steps of 0.02 in ln V), and the shape and atoms relaxed, in the same magnetic order, the pressure changes by +0.52 and −0.46 GPa, which is a bulk modulus of 24.5 GPa. Each 1% of volume changes a by 0.34%, b by 0.18% and c by 0.45%, and the angles too.", "The r²SCAN+rVV10 gap changes by −5 meV when squeezed and by +4 meV when stretched, so dE/d ln V is 0.24 eV and dE/dP is −10.0 meV per GPa.", "The least direct gap changes by −3 meV when squeezed and by +3 meV when stretched, so its dE/d ln V is 0.14 eV and its dE/dP is −5.6 meV per GPa.", "The integral of the spin density's size, which is 0.54 μB per atom, changes by 0.00% when squeezed and by 0.00% when stretched, so d ln m/d ln V is 0.00.", "A slope of under 1 eV in the volume is within the method's error, so even its sign is unsure.", "The remaining notes are on the crystal's structure and ground state.", "The magnetic order is undecided, since the lowest states are too close to rank with confidence.", "The gap depends on the order: in r²SCAN+rVV10 and on the same k-points, another state, with a net moment of 3.5 μB per formula unit, has a gap that is 0.05 eV narrower."]}, "run_times": {"this_property": ["r²SCAN+rVV10 relaxation in a fixed cell, 9 runs (52 atoms, 60 k-points, spin-polarised): from 85 s (2 steps) to 8.0 min (8 steps) on 16 vCPUs, summing to 31 min.", "r²SCAN+rVV10 single point with band energies, 3 runs (52 atoms, 60 k-points, bands at 37 k-points, spin-polarised): 78 s to 1.9 min each on 16 vCPUs (AMD EPYC), summing to 4.5 min.", "Together these used 9.5 vCPU-hours."]}}